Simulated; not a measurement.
{"formula": "Mg2ZnS3", "space_group": "Cc", "property": "surface energy and band edges", "of": {"face": "(0 0 1)", "terminations": ["half a plane of S, with Mg2Zn at 2.35 Å beneath it as cut", "half a plane of S, with 2 S at 0.09 Å beneath it as cut"]}, "method": {"name": "r²SCAN on a slab", "program": "dft"}, "notes": ["The cut leaves half of one plane on each side, and a face that ends in a whole plane can have very different values.", "The cut breaks 7.4 Mg–S (2.44 to 2.46 Å) and 2.5 Zn–S (2.35 to 2.36 Å) bonds per nm², for the two new faces together.", "The slab's two sides differ, so its energy and stress are their means, and any pair of numbers is in the order of the terminations.", "The slab is bare and stoichiometric. A learned potential (PET-OMat) chose its cut.", "The remaining notes are on the crystal's structure and ground state.", "The gap in r²SCAN is typically 20 to 30% too narrow, by our tests."], "caution": "Some of these results are doubtful; see the notes after them.", "values": {"mean_surface_energy_J_per_m2": null, "ionisation_energy_eV": null, "electron_affinity_eV": null}, "structure": {"cell": {"a": 6.821, "b": 11.833, "c": 6.811, "beta": 109.32}, "sites": [["Mg", "4a", 0, 0.0836, 0], ["Mg", "4a", 0.001, 0.2529, 0.5003], ["Zn", "4a", 0.0017, 0.4187, 0.0016], ["S", "4a", 0.3662, 0.4156, 0.1202], ["S", "4a", 0.3795, 0.2439, 0.6211], ["S", "4a", 0.3816, 0.0777, 0.1346]], "relaxed_in": "r²SCAN", "starting_structure": "a calculated one from the Alexandria database", "slab": {"atoms": 72, "thickness_A": 19.3, "surface_cell": {"a": 6.83, "b": 11.82, "gamma": 89.9}}}, "ground_state": {"method": "r²SCAN", "program": "dft", "energy_above_hull_meV_per_atom": 31, "magnetic_order": "none"}, "notes_on_the_results": {"notes": ["As cut, the slab has an electric field inside, from a polar cut or from charge that passes between its sides, and it wasn't relaxed. Another termination of this face needn't have one. Such a field tilts a slab's levels, and makes its energy depend on its thickness. So its figures are unreliable, and none is given as a value."], "on_the_method": {"known_error": "None applies, since it gives no value."}}, "run_times": {"this_property": ["The learned potential PET-OMat, first guess at the structure, which DFT may not use (12 atoms): 8 s on 4 vCPUs (AMD EPYC).", "The learned potential PET-OMat, screening and relaxations of candidate slabs, 3 runs (at most 128 atoms): from 44 s (1 face) to 5.8 min (15 faces) on 16 vCPUs (AMD EPYC), summing to 8.2 min.", "r²SCAN relaxation in a fixed cell, 7 runs (cell with vacuum): from 11 s (24 atoms, 9 k-points, 4 steps) to 1.8 min (36 atoms, 36 k-points, 4 steps) on 16 vCPUs (AMD EPYC), summing to 5.7 min.", "r²SCAN single point, 8 runs: from 9 s (12 atoms, 45 k-points) to 64 s (24 atoms, 9 k-points, cell with vacuum) on 4 vCPUs, summing to 3.9 min.", "r²SCAN single point, 12 runs: from 14 s (72 atoms, 2 k-points, cell with vacuum) to 4.6 min (72 atoms, 40 k-points, cell with vacuum) on 16 vCPUs, summing to 19 min.", "r²SCAN single point (72 atoms, 6 k-points, cell with vacuum): 4 s on one H100 GPU.", "r²SCAN single point with band energies, 2 runs (cell with vacuum): 49 s (36 atoms, 9 k-points, bands at 20 k-points) and 2.7 min (108 atoms, 6 k-points, bands at 11 k-points) on 16 vCPUs (AMD EPYC).", "r²SCAN single point with band energies (12 atoms, 3×3×3 k-mesh, bands at 1 k-point): 10 s on 4 vCPUs (AMD EPYC).", "HSE06 single point with band energies (12 atoms, 3×3×3 k-mesh, bands at 2 k-points): 15 s on 16 vCPUs (AMD EPYC).", "HSE06 single point, 3 runs (cell with vacuum): from 2.0 min (24 atoms, 4 k-points) to 12 min (72 atoms, 2 k-points) on 16 vCPUs (AMD EPYC), summing to 18 min.", "Together these used 15 vCPU-hours and 4 s of an H100.", "These runs were for 4 cuts of its faces together."]}}